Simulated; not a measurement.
{"formula": "Ag2GaAlO4", "space_group": "P-3m1", "property": "relaxed structure and formation energy", "method": {"name": "r²SCAN", "program": "dft", "known_error": "On oxides and halides in our tests, it missed measured formation enthalpies by 0.07 eV per atom and volumes by 1% on average. Its competing phases and elements may have used one too. Put on one zero, their energies agreed within 0.13 meV per atom in nine of ten, but about one magnetic run in fifty ended in another state."}, "notes": ["A learned potential took the relaxation's first steps, and DFT finished it. No distortion of lower symmetry was looked for, except any that an order of spins or orbitals brings, so the crystal may be unstable against one.", "The hull is built from a list of measured and predicted phases of these elements, in the same method. Most of those were relaxed by a learned potential and then loosely by DFT, which in a few left the potential's cell as it was.", "In our tests the cohesive energies of 22 transition metals missed by 0.4 eV per atom on average, and a compound carries its elements' errors in proportion.", "A label such as O1 counts that element's sites, in the structure's order.", "The formation energy is relative to fcc Ag, α-Ga, fcc Al and O₂ molecules.", "Our list of phases has no other structure of this formula, so none was compared.", "r²SCAN puts Cu's and Ag's filled d levels too high, so such a compound's gap is typically 0.8 to 1.5 eV too narrow, and can close."], "structure": {"cell": {"a": 2.931, "c": 12.349}, "sites": [["Ag", "2d", "1/3", "2/3", 0.253], ["Ga", "1a", 0, 0, 0], ["Al", "1b", 0, 0, 0.5], ["O", "2d", "1/3", "2/3", 0.0827], ["O", "2d", "1/3", "2/3", 0.4238]], "relaxed_in": "r²SCAN", "before_relaxation": {"source": "a calculated one from the Open Quantum Materials Database", "space_group": "P-3m1", "cell": {"a": 2.951, "c": 12.425}, "sites": [["Ag", "2d", "1/3", "2/3", 0.2533], ["Ga", "1a", 0, 0, 0], ["Al", "1b", 0, 0, 0.5], ["O", "2d", "1/3", "2/3", 0.083], ["O", "2d", "1/3", "2/3", 0.424]]}}, "values": {"formation_energy_eV_per_atom": -1.794, "energy_above_hull_meV_per_atom": 8, "cohesive_energy_eV_per_atom": 4.74, "band_gap_eV": 1.49, "gap_is_direct": false, "least_direct_gap_eV": 2.7, "density_g_per_cm3": 6.8, "volume_Å3_per_atom": 11.49, "magnetic_order": "none", "dimensions_of_bonding": 3, "is_polar": false, "nearest_neighbours_Å": {"Al–O": 1.94, "Ga–O": 1.98, "Ag–O": 2.1}, "neighbours": {"Ag": "2 O at 2.10 and 2.11 Å (180° apart) and 6 Ag at 2.93 Å", "Ga": "6 O at 1.98 Å [GaO₆ octahedron, angles 84 to 96°]", "Al": "6 O at 1.94 Å [AlO₆ octahedron, angles 82 to 98°]", "O1": "3 Ga at 1.98 Å and 1 Ag at 2.10 Å", "O2": "3 Al at 1.94 Å and 1 Ag at 2.11 Å"}, "shortest_distances_of_other_pairs_Å": {"Ga–Ga": 2.93, "Al–Al": 2.93, "Ag–Al": 3.49, "Ag–Ga": 3.55}, "lowest_mixture_of_other_formulas": [{"formula": "AgAlO2", "space_group": "P6_3/mmc", "share_of_atoms": 0.5, "formation_energy_eV_per_atom": -2.182, "structure_is_from": "the Materials Project"}, {"formula": "AgGaO2", "space_group": "P6_3/mmc", "share_of_atoms": 0.5, "formation_energy_eV_per_atom": -1.423, "structure_is_from": "the Materials Project"}], "energy_above_that_mixture_meV_per_atom": 8}, "notes_on_the_results": {"notes": ["Through its 6 O, Ga shares edges with 6 Ga. Through its 6 O, Al shares edges with 6 Al. That count leaves out Ag.", "No moments survive from a start with parallel spins.", "The band gap is indirect, from M to Γ. The least direct gap lies at a point near k = (0.02, 0, 0.06). Here k is in the reciprocal axes of the conventional cell."]}, "run_times": {"relaxation_and_ground_state": ["The learned potential PET-MAD, first guess at the structure, which DFT may not use (8 atoms): 10 s on 4 vCPUs (Intel Xeon).", "r²SCAN single point, 2 runs (8 atoms): 7 s (128 k-points, spin-polarised) and 7 s (441 k-points) on 4 vCPUs (AMD EPYC).", "r²SCAN relaxation (8 atoms, 128 k-points, 5 steps): 8 s on 4 vCPUs (AMD EPYC).", "r²SCAN single point with band energies, 4 runs (8 atoms, 128 k-points): from 4 s (bands at 21 k-points) to 9 s (bands at 96 k-points) on 4 vCPUs (AMD EPYC), summing to 25 s.", "Together these used 3.8 vCPU-minutes."]}}